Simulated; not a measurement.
{"formula": "Ca2PtIrO6", "space_group": "C2/m", "property": "Mössbauer parameters", "of": {"nucleus": "193Ir"}, "method": {"name": "r²SCAN", "program": "dft", "known_error": "These runs use the DFT code's usual PAW data, as the ground state did."}, "notes": ["The hyperfine field rests on the calculated magnetic order, leaves out its orbital and dipolar parts, which can be as large, and isn't given as a value. It has hardly been tested at this nucleus, and may be several times off.", "Spin–orbit coupling is left out, which can move the gradients at and beside Pt and Ir. In our tests it moved some heavy elements' by next to nothing, and Bi's in Bi₂Se₃ by over half.", "The gradients are those of the magnetic state, whose order, uneven filling of the orbitals or slight distortion can give a site a gradient or an asymmetry that the structure's symmetry forbids.", "The gradient at Ir depends on how its open d shell is filled, which spin–orbit coupling, left out here, can change. In our tests on four salts of Fe with nearly degenerate d orbitals, the splittings were mostly 1.6 to 3 times too large.", "Where the asymmetry is near 1, the signs and Vzz's axis say little.", "The remaining notes are on the crystal's structure and ground state.", "The magnetic orders were compared without spin–orbit coupling, which is strong on Ir, and can change which is lowest.", "r²SCAN can choose the wrong magnetic order, or give one to a crystal that really has none."], "caution": "The crystal's structure or ground state is in some doubt; see the notes after the results.", "structure": {"cell": {"a": 9.856, "b": 3.161, "c": 7.297, "beta": 90.15}, "sites": [["Ca", "4i", 0.2482, 0, 0.2546], ["Pt", "2a", 0, 0, 0], ["Ir", "2c", 0, 0, 0.5], ["O", "4i", 0.0807, 0, 0.7463], ["O", "4i", 0.3712, 0, 0.9552], ["O", "4i", 0.3744, 0, 0.5511]], "relaxed_in": "r²SCAN", "starting_structure": "a calculated one from the Materials Project"}, "values": {"sites": {"Ir": {"isomer_shift_mm_per_s": -0.71, "quadrupole_splitting_mm_per_s": 3.38, "Vzz_1e21_V_per_m2": 19.4, "asymmetry": 0.9, "Vzz_axis": "along b", "contact_hyperfine_field_T": null}}}, "ground_state": {"method": "r²SCAN", "program": "dft", "energy_above_hull_meV_per_atom": 5, "magnetic_order": "antiferromagnetic"}, "notes_on_the_results": {"notes": ["The parameters are for atoms at rest. Velocities are for the γ ray of 73 keV. The splitting has the sign of eQVzz, for the ground level's tabulated quadrupole moment Q of +751 mb (Stone, IAEA, INDC(NDS)-0833, 2021).", "At Ir the calculation gives a contact hyperfine field of size 40.7 T.", "By Löwdin's projections in the DFT code, Ir's d orbitals hold 7.02 electrons, and dxy + dx²−y² − (dxz + dyz)/2 − dz² is +0.37, with z along the axis of Vzz. These counts move charge from anions to cations, so they compare only between sites with like neighbours, and to about 0.03 electron. A positive imbalance makes Vzz more positive, but uneven p orbitals, which aren't counted, often outweigh it.", "The isomer shift is against Ir metal, from the density at the nucleus by a straight line that is fitted to the measured shifts of 7 sites. So few sites make the known error itself unsure, and five of them are complex ions, which we calculated in salts of our own choice.", "The remaining notes are on the crystal's structure and ground state.", "Without a U, the gap in r²SCAN of a compound with moments on an open d shell can be several times too narrow.", "We don't give the band gap with spin–orbit coupling, which is in doubt."]}, "run_times": {"this_property": ["r²SCAN single point with electric field gradients (40 atoms, 200 k-points, spin-polarised): 3.1 min on 16 vCPUs (Intel Xeon).", "r²SCAN single point (40 atoms, 200 k-points, spin-polarised): 5.6 min on 16 vCPUs (AMD EPYC).", "Together these used 2.3 vCPU-hours."]}}